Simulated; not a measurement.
{"formula": "SrSb2F12", "space_group": "P-1", "property": "point defect", "of": {"defect": "Mo on Sb's site"}, "method": {"name": "r²SCAN+rVV10 supercell at one k-point, searched from several starting structures in PBEsol, corrected for its size, and set against HSE06's band edges", "program": "VASP 6.6.1, with our DFT code for the band edges and the permittivity, and pydefect 0.10.1 for the correction"}, "notes": ["Charges from +1 to −3 were calculated, in a supercell of 60 atoms whose images lie 9.6 Å apart. There, at one mean-value k-point, away from Γ, VASP relaxed 23 defect structures with PBEsol, and then, with r²SCAN+rVV10, the best at each charge that the defect held. A relaxation stops, often at its first step in the second functional, once it is predicted to gain under 4 meV more in the first or 8 meV in the second, and that gain is counted. One that runs out of steps may have up to 50 meV left. The size correction (after Kumagai and Oba) uses a static permittivity of 5.1 to 7.5 by axis.", "Each charge's spin was chosen at a k-point that splits degenerate levels, and in PBEsol unless another came close there, so a higher one may be the true one. Only the nearest neighbours are listed, so longer bonds may be left out.", "The remaining notes are on the crystal's structure and ground state.", "The gap of a halide in r²SCAN+rVV10 is typically 25 to 35% too narrow, by our tests."], "caution": "Some of these results are doubtful; see the notes after them.", "structure": {"cell": {"a": 4.785, "b": 4.815, "c": 8.762, "alpha": 100.92, "beta": 91.37, "gamma": 97.77}, "sites": [["Sr", "1a", 0, 0, 0], ["Sb", "2i", 0.4113, 0.3062, 0.7246], ["F", "2i", 0.1704, 0.9541, 0.717], ["F", "2i", 0.1295, 0.4531, 0.8615], ["F", "2i", 0.2404, 0.4049, 0.555], ["F", "2i", 0.3559, 0.3358, 0.2115], ["F", "2i", 0.3041, 0.8594, 0.3832], ["F", "2i", 0.4425, 0.7946, 0.0872]], "relaxed_in": "r²SCAN+rVV10", "starting_structure": "a guess, made by putting other elements into another crystal's structure, and relaxing or resizing it with learned potentials"}, "values": {"stable_charges": null, "transition_levels": null, "formation_energy_with_fermi_level_at_valence_band_top_eV": null, "formation_energy_with_fermi_level_in_mid_gap_eV": null}, "ground_state": {"method": "r²SCAN+rVV10", "program": "our DFT code", "energy_above_hull_meV_per_atom": 0, "magnetic_order": "none"}, "notes_on_the_results": {"notes": ["The band edges are HSE06's, by our DFT code, 7.2 eV apart. Aligned by the mean electrostatic potential, HSE06's valence-band top lies 1.13 eV below r²SCAN+rVV10's, and its conduction-band bottom 0.50 eV above r²SCAN+rVV10's, whose gap is 5.61 eV with the supercell's settings. These values leave out spin–orbit coupling, which hardly changes the ground state's gap. Unless it is said below, a deep level stays put while those edges move, so its depth changes by that edge's shift.", "The defect's levels aren't settled, since at a charge of −1 a run didn't finish or didn't settle, and at a charge of −3 the whole cell rearranged. Started from the same rearrangement, the perfect supercell gains nothing that matters in PBEsol, so the rearrangement is the defect's own, and reaches too far for this cell.", "The study goes on without counting those runs of the defect, so none of the numbers below is settled. As the Fermi level rises through the gap, the defect's charge goes from +1 to 0, then −1, then −2. (+1/0) lies 4.14 eV above the valence-band top and 3.10 eV below the conduction-band bottom. (0/−1) lies 6.19 eV above the valence-band top and 1.05 eV below the conduction-band bottom. (−1/−2) lies 6.77 eV above the valence-band top and 0.47 eV below the conduction-band bottom. A missing state could only deepen the donor level.", "At a charge of +1, it has 6 F at 1.79 to 1.90 Å, where Sb had 6 F at 1.85 to 1.95 Å. At a charge of 0, with one unpaired electron and 86% of the atoms' spin on one Mo, it has 6 F at 1.80 to 1.97 Å, where Sb had 6 F at 1.85 to 1.95 Å. At a charge of −1, with two unpaired electrons and 90% of the atoms' spin on one Mo, it has 6 F at 1.87 to 2.08 Å, where Sb had 6 F at 1.85 to 1.95 Å. At a charge of −2, with one unpaired electron and 86% of the atoms' spin on one Mo, it has 6 F at 1.80 to 1.96 Å, where Sb had 6 F at 1.85 to 1.95 Å, and one F atom has moved 1.4 Å off its site.", "Formation energy, not settled: −0.23 eV with the Fermi level in mid-gap (−3.85 eV at the valence-band top and −1.24 eV at the conduction-band bottom), under the conditions of growth that favour the defect most, with chemical potentials, counted from the elements at 0 K, of −3.43 eV for Mo and −2.30 eV for Sb, in equilibrium with solid MoF₆ from the Materials Project, solid Sb₂F₇ from the Materials Project and solid SrMoF₇ (structure by analogy). Where the energy is below zero, the defect would form until it had moved the Fermi level.", "At a charge of 0 the defect can capture a hole from the valence-band top, which frees 4.14 eV. Its luminescence isn't settled, since its levels aren't, so these numbers are only for information. The atoms then move, by 3.5 amu^½ Å in mass-weighted distance, and give 1.38 eV to phonons, so the emission peaks at 2.76 eV. Of that relaxation, 0.65 eV is the correction for the cell's size, mostly for the ions' polarisation beyond it. The motion and its forces are only those within the cell. By the forces that set off that motion, the phonons' mean energy is 62 meV, and so the Huang–Rhys factor is 22. That makes the band 0.69 eV wide at half its height in the cold, and 0.75 eV at 300 K. The two states' parabolas cross 1.4 eV up, which is the classical barrier to capture without light. Any error in HSE06's gap passes into these energies.", "At a charge of −1 and −3 at least one starting structure didn't settle, or rearranged the whole cell, and is left out. Where Mo has a partly filled d or f shell, its levels are less sure, since r²SCAN misplaces such a shell.", "The remaining notes are on the crystal's structure and ground state.", "The crystal's relaxation moved far from the starting structure."], "on_the_method": {"known_error": "Twenty donors' levels were 0.15 eV from measured ones on average, but the seven deeper than 0.1 eV were 0.4 off and the worst 1.4; formation energies were 0.5 eV off for Schottky and Frenkel pairs, nearly all in halides, and a like calculation of neutral oxygen vacancies was 0.8 eV off."}}, "run_times": {"this_property": ["Our DFT code, r²SCAN single point (15 atoms, 48 k-points): 12 s on 4 vCPUs (AMD EPYC).", "Our DFT code, r²SCAN single point (15 atoms, 216 k-points): 10 s on 16 vCPUs (AMD EPYC).", "Our DFT code, r²SCAN single point with band energies (15 atoms, 48 k-points, bands at 175 k-points): 14 s on 16 vCPUs (AMD EPYC).", "Our DFT code, r²SCAN single point with band energies (15 atoms, 48 k-points, bands at 15 k-points): 13 s on 4 vCPUs (AMD EPYC).", "Our DFT code, HSE06 single point with band energies (15 atoms, 32 k-points, bands at 3 k-points): 63 s on 16 vCPUs (AMD EPYC).", "Our DFT code, r²SCAN single point with band energies (15 atoms, 96 k-points, bands at 4 k-points): 14 s on 4 vCPUs (AMD EPYC).", "Our DFT code, r²SCAN DFPT Γ-point phonons, permittivity and Born charges with their ground state (15 atoms, 48 k-points, further k-points of its own for the field's response): 33 s on 16 vCPUs (Intel Xeon).", "pydefect, finite-size charge corrections, 24 runs: 2 to 3 s each on 4 vCPUs, summing to 50 s.", "Its runs, timed or not, include those on the perfect crystal, and any on an element, but not those behind its hull of competing phases."]}}